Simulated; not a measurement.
{"formula": "Ag2Zn3Ga2", "space_group": "C2/m", "property": "orbital make-up of the electronic states", "method": {"name": "r²SCAN, with Löwdin's projections of the states", "program": "our DFT code", "known_error": "In our tests on 61 crystals, our DFT code and VASP agreed within 0.05 eV on a centre and 1 point on a share nine times in ten, but another choice of orbitals often changes a share by 10 to 60% of itself, and typically moves a centre by 0.1 eV, or by 0.3 for an early metal's d and 0.7 for a metal's p."}, "notes": ["Our DFT code projects the states on free atoms' orbitals, made orthogonal by Löwdin's method, and our own script averages over energy, so counts and shares are approximate.", "A shell's centre is the mean energy of the middle 80% of its filled states, over all its element's atoms, and its marks are the means around their 10% and 90% points. Its count includes its share of the bonds, so a formally empty shell has one too.", "In our tests against measurement (in arXiv:1505.05245 and arXiv:2007.11150), r²SCAN put the d states of Zn and Cd 1.6 to 3.2 eV too high.", "Energies are from the Fermi level, and states are counted down to −12 eV, or −17 for Zn 3d, Ga 4s and Ga 4p. A shell may have gaps between its marks, so its centre is a mean and needn't be a level. Weight in a distant band can pull a mark far out, and the centre too.", "Densities of states are of both spins, and are converged to about 5%, except beside narrow peaks and in dips. Those at the Fermi level are averaged over about 0.1 eV, so beside a steep edge they take in its tail."], "caution": "Some of these results are doubtful; see the notes after them.", "values": {"filled_shells": {"Ag 4d": {"electrons_per_atom": 9.8, "centre_eV": -5.56, "lower_mark_eV": -6.8, "upper_mark_eV": -4.4}, "Zn 3d": {"electrons_per_atom": 10.0, "centre_eV": -7.86, "lower_mark_eV": -8.4, "upper_mark_eV": -7.2}, "Ga 4s": {"electrons_per_atom": 1.4, "centre_eV": -6.18, "lower_mark_eV": -9.7, "upper_mark_eV": -1.3}, "Ga 4p": {"electrons_per_atom": 2.5, "centre_eV": -3.92, "lower_mark_eV": -8.3, "upper_mark_eV": -0.7}}, "states_at_the_fermi_level_per_eV_per_atom": 0.29, "mean_states_per_eV_per_atom_in_ranges_from_the_fermi_level": {"−1.5 to 0 eV": 0.29, "−0.3 to 0 eV": 0.28, "0 to 0.3 eV": 0.3, "0 to 1.5 eV": 0.28}, "shares_at_the_fermi_level_percent": {"Ga 4p": 36, "Ga 4s": 9, "Ag 4d": 6, "Zn 3d": 1, "the rest": 48}, "states_at_the_fermi_level_per_eV_per_atom_of_its_element": {"Ag 4d": 0.06, "Zn 3d": 0.007, "Ga 4s": 0.096, "Ga 4p": 0.37}}, "structure": {"cell": {"a": 8.593, "b": 3.864, "c": 6.792, "beta": 92.69}, "sites": [["Ag", "4i", 0.4273, 0, 0.2757], ["Zn", "2a", 0, 0, 0], ["Zn", "4i", 0.2873, 0, 0.8733], ["Ga", "4i", 0.1405, 0, 0.4128]], "relaxed_in": "r²SCAN", "starting_structure": "a calculated one from the Alexandria database"}, "ground_state": {"method": "r²SCAN", "program": "our DFT code", "energy_above_hull_meV_per_atom": 88, "magnetic_order": "none"}, "notes_on_the_results": {"notes": ["Within 1.5 eV of the Fermi level the density of states, per eV and atom and averaged over about 0.1 eV, is highest (0.32) at −0.90 eV. Within 1.5 eV of the Fermi level it is lowest (0.26) at +1.10 eV.", "The rest of the states lies in shells that aren't named, such as most elements' outer s, or in no orbital, as between the atoms. At the Fermi level it is so large that the named shells are a poor description. Most metals' empty p shells aren't projected on, so their neighbours' counts and shares take in part of that weight."]}, "run_times": {"this_property": ["Our DFT code, r²SCAN single point with density of states (7 atoms, 600 k-points, 3,610-point k-mesh for the density of states): 26 s on 16 vCPUs (AMD EPYC)."]}}